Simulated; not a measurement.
{"formula": "VS3O9", "space_group": "Cc", "property": "dielectric response", "method": {"name": "r²SCAN+U (U = 1 eV on V) finite displacements for the vibrations and the Born charges, by forces and Berry phases, and HSE06 perturbation theory for the electronic permittivity, at 0 K, in its magnetic order and averaged over that order's domains", "program": "dft", "known_error": "In our tests of this method on magnetic insulators in which HSE06 gave a value, most of them with a U, the electronic permittivity was typically 5% from the measured one (12 crystals, whose mean errors reached 10%), and the static one typically 7% (15, many measured at room temperature, whose mean errors reached 21%)."}, "notes": ["Perturbation theory here doesn't take r²SCAN with spin, so the electronic permittivity is HSE06's, on the same structure.", "The indices and the reflectance, at normal incidence, hold well below the gap and above the vibrations, and the polarisability is by Clausius and Mossotti's relation. A single permittivity is a mean over directions, and the single index and the reflectance follow from the mean electronic permittivity. The principal indices are listed lowest first, and the birefringence is their spread.", "Tensors have x along a and y in the plane of a and b, and a Born tensor is that of the atom at its site's listed position, with a row for each direction of the field. An element's sites are numbered in the structure's order.", "The listed frequencies are harmonic, at Γ and transverse, with each degenerate set given once. Stability away from Γ wasn't calculated.", "The static permittivity is for a cell that keeps its shape, so it leaves out any part from a piezoelectric strain.", "The remaining notes are on the crystal's structure and ground state.", "In our tests on oxides, the gap in r²SCAN with a U missed measured ones by 0.5 eV on average, and was about as often too wide as too narrow.", "r²SCAN+U can choose the wrong magnetic order, or give one to a crystal that really has none."], "caution": "Some of these results are doubtful; see the notes after them.", "values": {"static_permittivity": 12.8, "electronic_permittivity": 5.91, "ionic_permittivity": 6.92, "refractive_index": 2.43, "principal_refractive_indices": [1.613, 2.014, 3.328], "birefringence": 1.714, "reflectance_below_the_gap": 0.174, "electronic_polarisability_Å3_per_formula_unit": 26.6, "static_permittivity_tensor": [[10.4, 0, -8.2], [0, 8.72, 0], [-8.2, 0, 19.4]], "electronic_permittivity_tensor": [[4.53, 0, -3.55], [0, 4.06, 0], [-3.55, 0, 9.15]], "born_charges_e": [{"site": "V", "mean": 1.15, "tensor": [[1.31, 0.13, 1.96], [0.13, 2.59, -0.81], [2.28, -0.99, -0.46]]}, {"site": "S1", "mean": 1.31, "tensor": [[1.23, -0.71, -0.19], [0.03, 0.87, -0.62], [-0.15, 1.25, 1.83]]}, {"site": "S2", "mean": 3.57, "tensor": [[3.83, -0.37, 0.13], [1.28, 3.48, 1.43], [0.29, -0.75, 3.39]]}, {"site": "S3", "mean": 4.62, "tensor": [[4.6, 0.83, -1.17], [-0.85, 3.85, 1.69], [-1.75, 0.17, 5.41]]}, {"site": "O1", "mean": 0.26, "tensor": [[0.81, 1.03, -0.9], [-0.43, -0.56, 0.77], [-1.47, -1.37, 0.53]]}, {"site": "O2", "mean": 0.69, "tensor": [[-0.37, -1.87, -1.08], [-0.17, 0.72, 0.74], [-0.13, 3.71, 1.71]]}, {"site": "O3", "mean": -1.55, "tensor": [[-1.49, 0.49, -1.04], [1.17, -1.56, 1.46], [-0.83, 0.1, -1.59]]}, {"site": "O4", "mean": -1.28, "tensor": [[-1.32, 0.46, 0.11], [0.43, -1.35, -0.28], [-0.13, 0.12, -1.15]]}, {"site": "O5", "mean": -1.23, "tensor": [[-1.39, 0.06, -0.16], [0.32, -0.89, -0.11], [-0.07, 0.08, -1.42]]}, {"site": "O6", "mean": -1.26, "tensor": [[-1.2, -0.71, -0.43], [0.06, -1.3, 0.01], [-0.66, -0.95, -1.29]]}, {"site": "O7", "mean": -1.7, "tensor": [[-1.69, -0.83, 0.39], [-0.98, -2.44, 0.04], [0.29, 0.1, -0.96]]}, {"site": "O8", "mean": -2.28, "tensor": [[-0.98, 0.58, 0.83], [0, -2.34, -1.89], [0.19, -2.03, -3.53]]}, {"site": "O9", "mean": -2.29, "tensor": [[-3.33, 0.04, 1.55], [0.85, -1.07, -0.71], [2.13, -0.25, -2.47]]}], "infrared_active_frequencies_cm-1": [40, 49, 51, 67, 92, 102, 104, 108, 110, 114, 118, 120, 129, 141, 141, 146, 158, 165, 168, 179, 185, 195, 210, 228, 235, 244, 247, 254, 277, 303, 307, 311, 314, 336, 337, 341, 345, 375, 387, 442, 442, 489, 492, 494, 495, 515, 519, 552, 554, 581, 585, 588, 593, 661, 661, 696, 698, 724, 732, 971, 1006, 1058, 1059, 1111, 1119, 1166, 1190, 1190, 1199, 1204, 1216, 1292, 1304, 1352, 1354], "permittivity_that_each_adds": [0.38, 0.01, 0.02, 0.13, 0.03, 0.23, 0.01, 0.03, 0.16, 0.03, 0.01, 0.03, 0.11, 0.2, 0.05, 1.29, 0.01, 1.06, 0.0, 0.41, 0.18, 0.04, 0.01, 0.09, 0.04, 0.6, 0.0, 0.01, 0.08, 0.04, 0.06, 0.19, 0.11, 0.03, 0.0, 0.02, 0.02, 0.0, 0.01, 0.03, 0.01, 0.02, 0.03, 0.02, 0.0, 0.08, 0.12, 0.0, 0.0, 0.04, 0.1, 0.02, 0.01, 0.0, 0.0, 0.03, 0.09, 0.02, 0.0, 0.01, 0.05, 0.02, 0.01, 0.0, 0.0, 0.22, 0.03, 0.01, 0.01, 0.06, 0.02, 0.01, 0.03, 0.03, 0.0], "other_optical_frequencies_cm-1": [], "highest_polar_longitudinal_frequency_cm-1": 1386}, "structure": {"cell": {"a": 13.334, "b": 6.692, "c": 9.607, "beta": 123.07}, "sites": [["V", "4a", 0, 0.2041, 0], ["S", "4a", 0.0455, 0.3383, 0.69], ["S", "4a", 0.2701, 0.0141, 0.7723], ["S", "4a", 0.3598, 0.3688, 0.7019], ["O", "4a", 0.0391, 0.3175, 0.8369], ["O", "4a", 0.0508, 0.4529, 0.1471], ["O", "4a", 0.1562, 0.0227, 0.1167], ["O", "4a", 0.2646, 0.1447, 0.8861], ["O", "4a", 0.2402, 0.4299, 0.5831], ["O", "4a", 0.3333, 0.1731, 0.3425], ["O", "4a", 0.3556, 0.123, 0.7208], ["O", "4a", 0.4132, 0.4431, 0.8709], ["O", "4a", 0.4462, 0.388, 0.6548]], "relaxed_in": "r²SCAN+U (U = 1 eV on V)", "starting_structure": "a calculated one from the Alexandria database"}, "ground_state": {"method": "r²SCAN+U", "program": "dft", "energy_above_hull_meV_per_atom": 89, "magnetic_order": "antiferromagnetic"}, "notes_on_the_results": {"notes": ["For one entry of the Born tensor of the site O2, r²SCAN+U gives 3.71 e and HSE06 gives 9.27 e. So large a difference is rare in our runs, and either calculation's Born charges may be far off, as may any figure that rests on them.", "Of the 6.92 that the ions add to the mean permittivity, 1.29 comes from the vibration at 146 cm⁻¹ (kinetic energy 53% O and 38% S), 1.06 from that at 165 cm⁻¹ (72% O and 19% S) and 0.60 from that at 244 cm⁻¹ (53% O, 35% V and 11% S). The lowest vibration that adds 0.1 or more is at 40 cm⁻¹ (73% O and 23% S), and adds 0.38. The polar vibrations' mean frequency, weighted by what each adds and taken over inverse squares, is 119 cm⁻¹.", "The lowest optical vibration's kinetic energy is 73% O and 23% S, and the highest one's 56% O and 44% S.", "Where the gap without exact exchange is narrow or closed, as it is here, HSE06's electronic permittivity can be far off.", "For comparison, the crystal was relaxed again and calculated wholly in PBEsol, with a U of 2.4 eV on V. Its volume there is 0.9% larger. Its gap on the k-mesh is then 1.05 eV. That gives a mean electronic permittivity of 5.48 and a static one of 9.26, with the lowest vibration at 48 cm⁻¹. That relaxation, and any run in PBEsol with phonons or Berry phases, count in this record's times, but not in its values."]}, "run_times": {"this_property": ["r²SCAN+U finite-difference Γ-point phonons with their ground state (52 atoms, 48 k-points, spin-polarised): 4.2 h on 16 vCPUs (Intel Xeon).", "r²SCAN+U single point with Berry-phase polarisation, 157 runs (52 atoms, 75 k-points, spin-polarised): 96 s to 11 min each on 16 vCPUs, summing to 10 h.", "HSE06 single point (52 atoms, 12 k-points, spin-polarised): 3.6 min on 16 vCPUs (Intel Xeon).", "HSE06 DFPT permittivity and Born charges with their ground state (52 atoms, 12 k-points, further k-points of its own for the field's response, spin-polarised): 37 min on 32 vCPUs (Intel Xeon).", "PBEsol+U single point, 2 runs (52 atoms, spin-polarised): 32 s (60 k-points) and 40 s (18 k-points) on 16 vCPUs.", "PBEsol+U relaxation (52 atoms, 18 k-points, spin-polarised, 11 steps): 92 s on 16 vCPUs (Intel Xeon).", "PBEsol+U single point with band energies, 2 runs (52 atoms, 60 k-points, spin-polarised): 2.8 min (bands at 60 k-points) and 4.2 min (bands at 77 k-points) on 16 vCPUs (Intel Xeon).", "PBEsol+U DFPT Γ-point phonons, permittivity and Born charges with their ground state (52 atoms, 40 k-points, further k-points of its own for the field's response, spin-polarised): 3.4 h on 16 vCPUs (Intel Xeon).", "Together these used 309 vCPU-hours."]}}